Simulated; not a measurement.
{"material": "amorphous Si₀.₇Hf₀.₃O₂ on monolayer WSe₂", "family": "amorphous insulators on monolayer channels", "design": {"channel": "WSe2", "host": "Si", "guest": "Hf", "share": 0.3, "nitrogen": 0}, "what": "one cell of amorphous Si₀.₇Hf₀.₃O₂", "formula": "Hf11O74Si26", "method": "Quenched from the melt with the learned potential PET-MAD, which also gave the vibrations, and relaxed with its cell in r²SCAN (our DFT code). The gap with vibrations is from one snapshot, so its difference from the gap at rest is noisy. A gap is at Γ. It passes over one filled level for every 20 anions, and up to as many empty ones that are spread over fewer than ten atoms. The optical permittivity is from r²SCAN in VASP.", "check_against_measurements": {"summary": "This method failed its check, against 20 barriers for holes by photoemission on MoS₂ and WS₂ of one or more layers. A change of insulator was 1.31 eV off (root mean square), where 0.5 was allowed and predicting no change gives 1.28. The values were 1.0 eV off, and the worst, one each of TiO₂ and ZnO, 2.5 eV. Three changes of channel on silica were 0.95 eV off, against 0.57. Six conduction edges by internal photoemission were from 0.4 eV too low to 1.4 eV too high. These figures are from before hydrogen was tethered to the anions in the melt. The channel's gap, which the barrier for electrons subtracts, is unchecked, as are the density, the permittivity and the bonds.", "properties": {}}, "caveats": ["By our own rule, a cell is partly crystallised if its cations' strongest Bragg peak is over half a perfect crystal's. Glassy ones have 0.15 to 0.4 of it, and some lie between.", "The hybrid's gaps of these glasses can miss those of real films by about 2 eV either way. Silica's is 9.9 eV against a measured 8.9 (Afanas'ev and Stesmans, 2000)."], "quench_ps": 13.8, "partly_crystallised": false, "density_g_cm3": 3.359, "optical_permittivity_zz": 2.321, "gap_ev": {"r2scan": 5.598, "hse06": 6.633, "dielectric_dependent_pbe0": 9.173, "dielectric_dependent_pbe0_with_vibrations": 8.801}, "cations": {"Hf": {"anions_around": 4.727, "median_bond_angstrom": 1.95}, "Si": {"anions_around": 4.0, "median_bond_angstrom": 1.623}}, "largest_force_left_ev_angstrom": 0.051, "structure_from_learned_potential": {"lattice_angstrom": [[12.277, 0.0, 0.0], [0.0, 12.277, 0.0], [0.0, 0.0, 12.277]], "sites_fractional": [["O", 0.7848, 0.1081, 0.2264], ["O", 0.2598, 0.3273, 0.5001], ["O", 0.6154, 0.0623, 0.4188], ["O", 0.311, 0.618, 0.6013], ["Si", 0.8871, 0.0733, 0.3065], ["Si", 0.4821, 0.0628, 0.4248], ["Hf", 0.8155, 0.7989, 0.3412], ["Si", 0.6993, 0.7113, 0.1468], ["O", 0.4391, 0.0601, 0.2986], ["O", 0.4216, 0.7316, 0.8119], ["O", 0.7066, 0.8449, 0.1648], ["Si", 0.307, 0.9486, 0.5345], ["O", 0.6711, 0.8363, 0.6913], ["O", 0.788, 0.8955, 0.9399], ["O", 0.0672, 0.2216, 0.4708], ["Si", 0.9637, 0.3801, 0.6635], ["Hf", 0.3022, 0.4291, 0.3824], ["O", 0.9424, 0.7636, 0.9919], ["O", 0.2575, 0.3169, 0.0999], ["Hf", 0.281, 0.1273, 0.738], ["O", 0.9987, 0.1637, 0.9123], ["Si", 0.8666, 0.658, 0.9676], ["O", 0.4481, 0.1728, 0.4879], ["Si", 0.8008, 0.5596, 0.7458], ["O", 0.4244, 0.2346, 0.7002], ["O", 0.7105, 0.4841, 0.808], ["Si", 0.3248, 0.2684, 0.2015], ["O", 0.5747, 0.663, 0.1528], ["O", 0.153, 0.5292, 0.051], ["O", 0.997, 0.4656, 0.1858], ["O", 0.0814, 0.393, 0.602], ["O", 0.7445, 0.6179, 0.6436], ["O", 0.7596, 0.0624, 0.772], ["Si", 0.0291, 0.4555, 0.3124], ["O", 0.143, 0.7234, 0.3407], ["O", 0.0193, 0.3655, 0.9933], ["O", 0.7442, 0.2784, 0.8359], ["O", 0.5118, 0.6564, 0.5383], ["O", 0.9864, 0.3229, 0.7788], ["Si", 0.0811, 0.0613, 0.9336], ["Si", 0.7124, 0.1525, 0.8561], ["Si", 0.4072, 0.5837, 0.5163], ["O", 0.894, 0.9548, 0.1049], ["O", 0.9446, 0.7544, 0.422], ["O", 0.7759, 0.6719, 0.2464], ["O", 0.5364, 0.9177, 0.869], ["O", 0.8579, 0.1729, 0.4049], ["O", 0.2363, 0.6571, 0.906], ["Si", 0.4527, 0.7037, 0.1209], ["O", 0.1498, 0.0923, 0.0442], ["Si", 0.6547, 0.3672, 0.7919], ["Si", 0.2243, 0.7182, 0.5976], ["O", 0.5697, 0.0289, 0.1243], ["O", 0.3956, 0.7658, 0.2219], ["O", 0.1813, 0.0633, 0.8458], ["O", 0.8425, 0.6458, 0.8371], ["O", 0.4745, 0.7879, 0.0211], ["Si", 0.052, 0.6803, 0.4246], ["Hf", 0.6871, 0.9266, 0.816], ["O", 0.5387, 0.3444, 0.8594], ["Si", 0.0303, 0.4797, 0.0591], ["Si", 0.9139, 0.8919, 0.9924], ["Hf", 0.6821, 0.1909, 0.3565], ["O", 0.2458, 0.2015, 0.2816], ["O", 0.6199, 0.3448, 0.668], ["O", 0.2743, 0.8205, 0.5296], ["Si", 0.4446, 0.8318, 0.9017], ["O", 0.8961, 0.307, 0.5724], ["O", 0.3483, 0.5836, 0.3975], ["O", 0.9483, 0.3615, 0.3627], ["Si", 0.4845, 0.2295, 0.8193], ["Hf", 0.2596, 0.198, 0.9946], ["O", 0.0112, 0.0965, 0.2811], ["O", 0.3906, 0.3564, 0.2714], ["Hf", 0.7317, 0.0005, 0.1013], ["O", 0.3632, 0.6111, 0.0782], ["O", 0.3984, 0.1766, 0.1292], ["O", 0.5801, 0.21, 0.237], ["Si", 0.9425, 0.2678, 0.4541], ["Hf", 0.6491, 0.7258, 0.5806], ["O", 0.9005, 0.4905, 0.6924], ["Hf", 0.2393, 0.7962, 0.2387], ["Si", 0.2876, 0.7499, 0.8288], ["Si", 0.044, 0.2868, 0.8907], ["O", 0.0094, 0.5605, 0.3885], ["O", 0.2072, 0.95, 0.2398], ["O", 0.5812, 0.1413, 0.8251], ["O", 0.7049, 0.7886, 0.4498], ["Hf", 0.5089, 0.3082, 0.5569], ["O", 0.8591, 0.9551, 0.3488], ["O", 0.7511, 0.6703, 0.0309], ["Si", 0.1503, 0.2879, 0.5563], ["O", 0.1772, 0.28, 0.8827], ["O", 0.1575, 0.4292, 0.3197], ["O", 0.3132, 0.8654, 0.8958], ["O", 0.1096, 0.68, 0.5453], ["Hf", 0.1646, 0.0739, 0.3249], ["O", 0.2112, 0.7582, 0.7229], ["O", 0.6306, 0.3043, 0.4508], ["O", 0.0117, 0.9507, 0.9255], ["O", 0.4291, 0.9565, 0.4822], ["Si", 0.501, 0.1135, 0.1932], ["O", 0.9382, 0.5557, 0.005], ["O", 0.3808, 0.175, 0.884], ["Si", 0.2365, 0.6304, 0.0355], ["O", 0.3143, 0.9967, 0.657], ["O", 0.4345, 0.4508, 0.522], ["O", 0.1762, 0.2036, 0.6519], ["O", 0.7288, 0.1069, 0.9777], ["O", 0.1905, 0.7345, 0.1021], ["O", 0.2192, 0.0185, 0.4654]]}, "structure_after_r2scan": {"lattice_angstrom": [[12.183, -0.495, -0.285], [-0.495, 12.412, -0.26], [-0.285, -0.26, 12.708]], "sites_fractional": [["O", 0.7754, 0.0972, 0.2458], ["O", 0.2627, 0.3476, 0.5202], ["O", 0.6083, 0.0793, 0.4283], ["O", 0.3317, 0.6237, 0.5849], ["Si", 0.8738, 0.0669, 0.3279], ["Si", 0.474, 0.0766, 0.4312], ["Hf", 0.8472, 0.7933, 0.353], ["Si", 0.6873, 0.7268, 0.1227], ["O", 0.4294, 0.0714, 0.3071], ["O", 0.4043, 0.6905, 0.8055], ["O", 0.6724, 0.8524, 0.1015], ["Si", 0.2998, 0.9518, 0.5336], ["O", 0.7078, 0.8456, 0.6635], ["O", 0.814, 0.8779, 0.8951], ["O", 0.0664, 0.24, 0.4854], ["Si", 0.968, 0.3866, 0.6717], ["Hf", 0.3069, 0.427, 0.3951], ["O", 0.9395, 0.7796, 0.0249], ["O", 0.263, 0.3292, 0.1242], ["Hf", 0.2753, 0.1341, 0.7379], ["O", 0.9842, 0.1633, 0.909], ["Si", 0.8748, 0.6632, 0.9928], ["O", 0.4442, 0.1846, 0.4949], ["Si", 0.8267, 0.5553, 0.7744], ["O", 0.4234, 0.242, 0.7055], ["O", 0.7461, 0.4699, 0.8337], ["Si", 0.3189, 0.2623, 0.2162], ["O", 0.5649, 0.6635, 0.1313], ["O", 0.1401, 0.5155, 0.0408], ["O", 0.0042, 0.4268, 0.1782], ["O", 0.0925, 0.4018, 0.6296], ["O", 0.7544, 0.6134, 0.6888], ["O", 0.7182, 0.0682, 0.7658], ["Si", 0.0317, 0.4455, 0.3031], ["O", 0.1875, 0.7, 0.3165], ["O", 0.971, 0.3752, 0.9754], ["O", 0.7347, 0.2649, 0.8644], ["O", 0.5426, 0.6634, 0.5437], ["O", 0.9682, 0.3105, 0.7714], ["Si", 0.0762, 0.0753, 0.929], ["Si", 0.6811, 0.1413, 0.8636], ["Si", 0.4344, 0.5849, 0.5192], ["O", 0.8703, 0.9716, 0.0857], ["O", 0.0029, 0.7717, 0.3754], ["O", 0.7644, 0.7251, 0.2303], ["O", 0.544, 0.8766, 0.8338], ["O", 0.8585, 0.1736, 0.4175], ["O", 0.21, 0.6412, 0.8921], ["Si", 0.4464, 0.7054, 0.0958], ["O", 0.1511, 0.1203, 0.0344], ["Si", 0.6698, 0.3605, 0.8106], ["Si", 0.2351, 0.706, 0.5818], ["O", 0.5548, 0.0414, 0.1372], ["O", 0.3978, 0.7768, 0.1897], ["O", 0.1666, 0.0813, 0.838], ["O", 0.8805, 0.6386, 0.8664], ["O", 0.4697, 0.7808, 0.9973], ["Si", 0.0831, 0.6747, 0.3872], ["Hf", 0.6973, 0.9166, 0.7991], ["O", 0.548, 0.3584, 0.8648], ["Si", 0.0135, 0.4724, 0.0608], ["Si", 0.9095, 0.899, 0.9891], ["Hf", 0.6848, 0.204, 0.3728], ["O", 0.2296, 0.1911, 0.2792], ["O", 0.6368, 0.3359, 0.6874], ["O", 0.2759, 0.8226, 0.5395], ["Si", 0.4432, 0.804, 0.8763], ["O", 0.8975, 0.3282, 0.5677], ["O", 0.3836, 0.5724, 0.3988], ["O", 0.9482, 0.3604, 0.3641], ["Si", 0.4756, 0.2477, 0.8265], ["Hf", 0.25, 0.2399, 0.9954], ["O", 0.0002, 0.0764, 0.302], ["O", 0.3899, 0.342, 0.3005], ["Hf", 0.7117, 0.0078, 0.1064], ["O", 0.3495, 0.6092, 0.0568], ["O", 0.3932, 0.1831, 0.1442], ["O", 0.5836, 0.219, 0.2543], ["Si", 0.9454, 0.279, 0.4602], ["Hf", 0.6942, 0.7082, 0.5892], ["O", 0.9201, 0.4977, 0.7096], ["Hf", 0.2428, 0.7953, 0.2103], ["Si", 0.2738, 0.7193, 0.8122], ["Si", 0.0158, 0.2909, 0.8893], ["O", 0.008, 0.5659, 0.3449], ["O", 0.1938, 0.9403, 0.2256], ["O", 0.5479, 0.1472, 0.8472], ["O", 0.7825, 0.7243, 0.4685], ["Hf", 0.5201, 0.3159, 0.5716], ["O", 0.8385, 0.9505, 0.372], ["O", 0.7484, 0.6659, 0.028], ["Si", 0.1545, 0.3036, 0.5743], ["O", 0.15, 0.3095, 0.9025], ["O", 0.159, 0.4298, 0.332], ["O", 0.3152, 0.8422, 0.8632], ["O", 0.1286, 0.659, 0.5078], ["Hf", 0.1585, 0.055, 0.3197], ["O", 0.2011, 0.718, 0.7034], ["O", 0.639, 0.3118, 0.47], ["O", 0.0187, 0.9566, 0.9388], ["O", 0.4209, 0.9701, 0.4848], ["Si", 0.4931, 0.1239, 0.2067], ["O", 0.9344, 0.5699, 0.0528], ["O", 0.3613, 0.2158, 0.8845], ["Si", 0.2206, 0.6211, 0.0176], ["O", 0.301, 0.0095, 0.6501], ["O", 0.457, 0.4569, 0.5397], ["O", 0.1793, 0.2161, 0.6591], ["O", 0.7034, 0.0739, 0.967], ["O", 0.1803, 0.7254, 0.081], ["O", 0.2108, 0.0039, 0.4559]]}, "run_times": ["r²SCAN and HSE06 on the channel in our DFT code, 2 runs (3 to 12 atoms): 24 to 45 s each on 16 vCPUs (AMD EPYC, Intel Xeon).", "melt, quench and vibrations of the glass with PET-MAD, 6 runs (111 atoms): 2,100 to 2,562 s each on 4 vCPUs (AMD EPYC).", "r²SCAN relaxation of the glass in our DFT code, 6 runs (111 atoms): 136 to 384 s each on 16 vCPUs (AMD EPYC, Intel Xeon).", "levels of the glass in our DFT code, once with HSE06 and twice with dielectric-dependent PBE0, 6 runs (111 atoms): 381 to 595 s each on 16 vCPUs (AMD EPYC, Intel Xeon).", "melt and quench of the film with PET-MAD, 16 runs (141 atoms): 845 to 2,476 s each on 4 vCPUs (AMD EPYC, Intel Xeon).", "relaxation of the sheet on the film with PET-MAD and D3, 16 runs (177 atoms): 141 to 790 s each on 4 vCPUs (AMD EPYC, Intel Xeon).", "r²SCAN+rVV10 relaxation of the stack in our DFT code, 16 runs (177 atoms): 93 to 211 s each on 16 vCPUs (AMD EPYC)."]}